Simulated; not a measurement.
{"formula": "Sr2YTaO6", "space_group": "P2_1/c", "property": "the electronic and static permittivities, Born charges and optical vibrations at Γ", "method": {"name": "the dielectric response, starting from the crystal as relaxed in PBEsol", "program": "our DFT code", "run_in": "PBEsol", "as_run": ["Our DFT code calculated the response to a field and the vibrations at Γ by perturbation theory in PBEsol, for the relaxed crystal."], "by_quantity": ["birefringence: PBEsol, of the electrons alone, at long wavelengths; in size", "refractive index: PBEsol, of the electrons alone, at long wavelengths"], "in_general": "Perturbation theory gives the electronic permittivity and, except in most magnets, the Born charges. Where it can't take the ground state's functional, another stands in. Harmonic vibrations give the ions' part. Against measurements, r²SCAN's electronic permittivity was typically 5% off (HSE06's 2%), at worst 31% high or 66% low, and the top frequency 3%. Across 120 crystals, r²SCAN's static permittivity was typically 4% off below 20, and 21% above. Our DFT code gives the electrons' response and force constants. A repeat uses VASP. Our own scripts take slopes where runs give only forces or Berry phases, impose symmetry and sum rules, find the modes, and apply Gonze and Lee's formulas."}, "notes": ["Our DFT code calculated the response to a field and the vibrations at Γ by perturbation theory in PBEsol, for the relaxed crystal."], "structure": {"cell": {"a": 5.771, "b": 5.862, "c": 10.011, "beta": 124.99}, "sites": [["Sr", "4e", 0.2589, 0.0387, 0.7494], ["Y", "2a", 0, 0, 0], ["Ta", "2d", 0.5, 0, 0.5], ["O", "4e", 0.181, 0.0259, 0.2651], ["O", "4e", 0.2677, 0.6969, 0.0427], ["O", "4e", 0.3529, 0.2246, 0.047]], "relaxed_in": "PBEsol", "starting_structure": "a measured one from the Crystallography Open Database"}, "values": {"electronic_permittivity": 4.42, "static_permittivity": 28.1, "refractive_index": 2.104, "birefringence": 0.012, "lowest_optical_vibration_at_Γ_in_cm⁻¹": 84, "highest_vibration_at_Γ_without_the_longitudinal_shift_in_cm⁻¹": 786, "highest_vibration_at_Γ_with_the_longitudinal_shift_in_cm⁻¹": 786}, "notes_on_the_results": {"notes": ["Electronic permittivity ε∞, with the ions held: 4.43 along b, and from 4.39 to 4.45 in the plane of a and c, with a mean of 4.42. Well below the gap and above the vibrations, the mean gives a refractive index of 2.104, and the birefringence is 0.012.", "Born charges in e, as means over directions: Sr +2.49, Y +4.51, Ta +6.64, O1 −2.69 (principal values −4.37, −1.98 and −1.73), O2 −2.69 (principal values −4.37, −1.91 and −1.78), O3 −2.69 (principal values −4.41, −1.88 and −1.78).", "Static permittivity, with the ions free and the cell held: 27.3 along b, and from 26.0 to 31.1 in the plane of a and c, with a mean of 28.1. Of the 23.7 that the ions add to the mean, 3.16 comes from the vibration at 197 cm⁻¹ (kinetic energy 43% Y, 42% O and 11% Ta) and 2.94 from that at 198 cm⁻¹ (47% Y, 38% O and 12% Ta). The lowest vibration that adds 0.1 or more is at 93 cm⁻¹ (56% Sr and 37% Ta), and adds 0.31. The polar vibrations' mean frequency, weighted by what each adds and taken over inverse squares, is 165 cm⁻¹.", "Optical vibrations at Γ, without the longitudinal shift, run from 84 to 786 cm⁻¹, and number 57. The lowest one's kinetic energy is 42% Ta, 34% Sr and 17% O, and the highest one's 100% O. With the field that a long polar wave brings, the polar vibrations reach 689 cm⁻¹ at most, so the highest frequency is still the 786 of one that isn't polar."]}, "run_times": {"this_calculation": ["Our DFT code, PBEsol DFPT Γ-point phonons, permittivity and Born charges with their ground state (20 atoms, 36 k-points, further k-points of its own for the field's response): 24 s on 16 vCPUs (AMD EPYC)."]}}